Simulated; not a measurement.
{"formula": "Sn2(SO4)3", "space_group": "P-1", "property": "Mössbauer parameters", "of": {"nucleus": "119Sn"}, "method": {"name": "r²SCAN", "program": "dft", "known_error": "In our tests its isomer shifts missed 27 measured ones by 0.12 mm/s on average, and its splittings were typically a quarter off, and too large for tin(II)."}, "notes": ["The parameters are for atoms at rest. Velocities are for the γ ray of 23.87 keV. The splitting has the sign of eQVzz, for the excited level's tabulated quadrupole moment Q of −132 mb (Stone, IAEA, INDC(NDS)-0833, 2021). A site's number counts its element's sites in the structure's order.", "The isomer shift is against CaSnO₃ or SnO₂, from the density at the nucleus by a straight line that is fitted to the measured shifts of 27 sites. How well it ranks similar crystals hasn't been tested.", "Spin–orbit coupling is left out, which can move the gradients at and beside Sn. In our tests it moved some heavy elements' by next to nothing, and Bi's in Bi₂Se₃ by over half.", "The remaining notes are on the crystal's structure and ground state.", "The gap in r²SCAN is typically 20 to 30% too narrow, by our tests."], "values": {"sites": {"Sn1": {"isomer_shift_mm_per_s": -0.13, "quadrupole_splitting_mm_per_s": -0.28, "Vzz_1e21_V_per_m2": 3.1, "asymmetry": 0.68, "Vzz_axis": "at 88° to its shortest bond (to O)"}, "Sn2": {"isomer_shift_mm_per_s": -0.16, "quadrupole_splitting_mm_per_s": -0.5, "Vzz_1e21_V_per_m2": 5.56, "asymmetry": 0.71, "Vzz_axis": "at 84° to its shortest bond (to O)"}, "Sn3": {"isomer_shift_mm_per_s": 4.23, "quadrupole_splitting_mm_per_s": 1.02, "Vzz_1e21_V_per_m2": -12.3, "asymmetry": 0.09, "Vzz_axis": "at 27° to its shortest bond (to O)"}}, "mean_isomer_shift_mm_per_s": 2.04}, "structure": {"cell": {"a": 4.866, "b": 8.196, "c": 12.192, "alpha": 89.03, "beta": 86.52, "gamma": 73.25}, "sites": [["Sn", "1a", 0, 0, 0], ["Sn", "1b", 0, 0, 0.5], ["Sn", "2i", 0.2101, 0.4787, 0.2439], ["S", "2i", 0.1388, 0.8433, 0.7501], ["S", "2i", 0.3689, 0.2855, 0.5146], ["S", "2i", 0.3654, 0.2787, 0.9579], ["O", "2i", 0.0436, 0.7011, 0.7125], ["O", "2i", 0.0585, 0.0676, 0.1566], ["O", "2i", 0.109, 0.9748, 0.6613], ["O", "2i", 0.1951, 0.3579, 0.6108], ["O", "2i", 0.2065, 0.3582, 0.0564], ["O", "2i", 0.2795, 0.1391, 0.4688], ["O", "2i", 0.2917, 0.1146, 0.9339], ["O", "2i", 0.3139, 0.7768, 0.0243], ["O", "2i", 0.3248, 0.7912, 0.4511], ["O", "2i", 0.3217, 0.3847, 0.8609], ["O", "2i", 0.3746, 0.4025, 0.4241], ["O", "2i", 0.4346, 0.7893, 0.7814]], "relaxed_in": "r²SCAN", "starting_structure": "a calculated one from the Open Quantum Materials Database"}, "ground_state": {"method": "r²SCAN", "program": "dft", "energy_above_hull_meV_per_atom": 1, "magnetic_order": "none"}, "notes_on_the_results": {"notes": ["By Löwdin's projections, Sn1's valence shell holds 0.77 s and 1.35 p electrons, of which the p orbital along the axis of Vzz holds 0.45 electrons, and the two across it 0.45 each on average; Sn2's valence shell holds 0.76 s and 1.35 p electrons, of which the p orbital along the axis of Vzz holds 0.44 electrons, and the two across it 0.46 each on average; Sn3's valence shell holds 1.87 s and 1.00 p electrons, of which the p orbital along the axis of Vzz holds 0.41 electrons, and the two across it 0.29 each on average. These counts move charge from anions to cations, so they compare only between sites with like neighbours, and to about 0.03 electron. In our tests an imbalance of under 0.2 electron followed the gradient poorly. In a few test crystals an s electron was worth about +3.6 mm/s of shift, and a p electron −0.4."]}, "run_times": {"this_property": ["r²SCAN single point with electric field gradients (34 atoms, 96 k-points): 31 s on 16 vCPUs (AMD EPYC).", "r²SCAN single point (34 atoms, 96 k-points): 33 s on 16 vCPUs (AMD EPYC).", "Together these used 17 vCPU-minutes."]}}